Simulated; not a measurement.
{"formula": "La2S3", "space_group": "Pnma", "property": "sound speeds, the Debye temperature, and rough estimates of the thermal conductivity", "method": {"name": "Christoffel's equation for sound, starting from the crystal as relaxed in PBE+D3", "program": "dft", "run_in": "PBE+D3", "by_quantity": ["Debye temperature, longitudinal speed of sound, transverse speed of sound: PBE+D3, from the elastic constants"], "in_general": "The elastic constants, from strained cells in the ground state's own method, give the speeds and the Debye temperature. Cahill's model gives the conductivity of a glass, and Slack's formula a rough one for the crystal, with no scattering calculated and the anharmonicity guessed from Poisson's ratio. In our test on 51 measured crystals, with r²SCAN's elastic constants, Slack's was typically off by a factor of 2.6, either way. The ground state's own program gives the stresses. Our own scripts fit the elastic constants to them, and apply the published formulas."}, "structure": {"cell": {"a": 7.515, "b": 4.127, "c": 15.695}, "sites": [["La", "4c", 0.1443, 0.25, 0.2046], ["La", "4c", 0.2647, 0.25, 0.9558], ["S", "4c", 0.0091, 0.25, 0.3897], ["S", "4c", 0.1455, 0.25, 0.7799], ["S", "4c", 0.3709, 0.25, 0.567]], "relaxed_in": "PBE+D3", "starting_structure": "a measured one from the Crystallography Open Database"}, "values": {"longitudinal_sound_speed_of_a_polycrystal_in_km/s": 4.93, "shear_sound_speed_of_a_polycrystal_in_km/s": 2.68, "Debye_mean_of_the_sound_speeds_in_km/s": 2.98, "highest_sound_speed_in_any_direction_in_km/s": 5.22, "lowest_sound_speed_in_any_direction_in_km/s": 2.41, "acoustic_impedance_of_a_polycrystal_in_MRayl": 25.2, "Debye_temperature_from_the_elastic_constants_in_K": 307, "least_lattice_thermal_conductivity_at_300_K_by_Cahill's_model_in_W/(m_K)": 0.63, "lattice_thermal_conductivity_at_300_K_by_Slack's_formula_in_W/(m_K)": 3.0}, "notes_on_the_results": {"notes": ["Sound, from the elastic constants by the DFT code's PBE+D3: in a polycrystal 4.93 km/s lengthwise and 2.68 in shear, from a bulk modulus of 75.3 GPa, a shear modulus of 36.7 GPa and a density of 5.10 g/cm³. Its acoustic impedance is 25.2 MRayl.", "The three waves' speeds in km/s are 4.54, 2.91 and 2.75 along a; 5.21, 2.91 and 2.70 along b; 4.78, 2.75 and 2.70 along c. Over all directions they range from 2.41 to 5.22.", "Debye temperature: 307 K, from a mean speed of 2.98 km/s, which is over the single crystal's directions and weights the slowest waves most.", "Cahill's model gives 0.63 W/(m K) at 300 K for the conductivity that its lattice would have as a glass, which is roughly the least that it could have.", "Slack's formula gives 3 W/(m K) at 300 K, for 20 atoms in the primitive cell and a Grüneisen parameter of 1.71, which is only guessed from Poisson's ratio, 0.29. No scattering of phonons was calculated."]}, "run_times": {"this_calculation": ["PBE+D3 relaxation in a fixed cell for the elastic constants, 7 runs (20 atoms, 112 k-points): from 11 s (3 steps) to 28 s (4 steps) on 16 vCPUs (AMD EPYC), summing to 2.5 min."]}}